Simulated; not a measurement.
{"formula": "SrCaZnN2", "space_group": "I4mm", "property": "refractive index and optical absorption", "method": {"name": "r²SCAN by independent particles, moved to HSE06's gap, without excitons, local fields, phonons or spin–orbit coupling", "program": "dft", "known_error": "In our tests on 54 crystals with direct gaps over 1.2 eV, it missed the refractive index measured below the gap by 3% on average, while Abbe numbers were about a quarter too high, and absorption near the edge was often only half the measured."}, "notes": ["The onsets share the error of HSE06's gap. In our tests on 150 semiconductors to which it gave 1 to 4 eV, HSE06 missed the measured gap by 0.3 eV on average, and was up to about 1 eV too narrow in ionic ones.", "The remaining notes are on the crystal's structure and ground state.", "The gap in r²SCAN is typically 20 to 30% too narrow, by our tests."], "caution": "Some of these results are doubtful; see the notes after them.", "structure": {"cell": {"a": 3.733, "c": 12.611}, "sites": [["Sr", "2a", 0, 0, 0], ["Ca", "2a", 0, 0, 0.322], ["Zn", "2a", 0, 0, 0.658], ["N", "2a", 0, 0, 0.5134], ["N", "2a", 0, 0, 0.802]], "relaxed_in": "r²SCAN", "starting_structure": "a calculated one from the Open Quantum Materials Database"}, "values": {"refractive_index_at_long_wavelengths": 2.37, "electronic_permittivity": 5.63, "refractive_index_at_589_nm": 2.65, "refractive_index_at_589_nm_by_polarisation": {"across c": 2.34, "along c": 3.17}, "birefringence_at_long_wavelengths": 0.519, "birefringence_at_589_nm": 0.829, "abbe_number": null, "onset_of_direct_absorption_at_1_per_μm_eV": 2.4, "onset_above_band_gap_eV": 0.7, "onset_of_direct_absorption_at_10_per_μm_eV": 2.67, "direct_absorption_at_589_nm_per_μm": 0.082, "efficiency_of_an_ideal_solar_cell_0.5_μm_thick_by_direct_absorption_percent": 10.7}, "ground_state": {"method": "r²SCAN", "program": "dft", "energy_above_hull_meV_per_atom": 33, "magnetic_order": "none"}, "notes_on_the_results": {"notes": ["Every transition is moved up by 0.55 eV, which makes the least direct gap 1.75 eV, as in HSE06. The band gap in HSE06 is 1.70 eV, and without phonons nothing is absorbed between the two.", "The transition across r²SCAN's least direct gap, at Γ, is weak: its Kane energy 2|p|²/m is 0.02 eV, as a mean over polarisations (0.03 across c and 0.00 along c). That is summed over the 2 transitions within about 0.03 eV of the lowest. The first transition at that point whose mean Kane energy is 1 eV or more lies 0.82 eV higher.", "Direct absorption that is under 1 per μm, but can still matter in a thick piece, begins at the least direct gap of 1.75 eV.", "Some polarisation reaches 1 per μm at 2.38 eV, and at 2.57 eV all of them do, a spread of 0.19 eV. By axis, it is first reached at 2.57 eV across c and 2.38 eV along c.", "Up to 9 eV, the mean ε₂, smoothed by 0.1 eV, has peaks of 3.2 at 2.9 eV, 10 at 4.1 eV and 7.1 at 5.7 eV.", "Light of 589 nm lies above the direct gap, so the index there is the real part of a complex one, which we haven't tested and which can change fast with the wavelength. The mean index rises by 0.3943 from 656 to 486 nm, for an Abbe number of 4.2, which doesn't count, since the crystal absorbs at or near those wavelengths.", "Sunlight (AM1.5G) offers 22.5 mA/cm² above the band gap of 1.70 eV, of which a film 500 nm thick on a mirror, with no reflection at its front, absorbs 8.4 by direct transitions. With only the radiative loss of a perfect absorber with that gap, a film's efficiency would be 10.7%."]}, "run_times": {"this_property": ["HSE06 single point with band energies (5 atoms, 147 k-points, bands at 4 k-points): 13 s on 16 vCPUs (AMD EPYC).", "r²SCAN single point with independent-particle optics (5 atoms, 243 k-points, 50 bands, k·p interpolation between the k-points): 27 s on 4 vCPUs (AMD EPYC).", "r²SCAN single point with independent-particle optics (5 atoms, 243 k-points, 1 k-point for the optics, 18 empty bands): 8 s on 4 vCPUs (AMD EPYC).", "Together these used 5.8 vCPU-minutes."]}}